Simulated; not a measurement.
{"property": "core-level binding energies and their shifts (XPS)", "surface": "Ge(100)-(2×1), with one OH and one H on each dimer, and every OH on the same side of the row", "species": "What this step leaves on the surface.", "step": "First ligand exchange, on Ge(100)-(2×1), with one OH and one H on each dimer, and every OH on the same side of the row: SiH₂Cl₂ binds at O–H and loses Cl as HCl", "equation": "O–H* + SiH₂Cl₂ → O–SiH₂Cl* + HCl", "notation": "A star marks what is bound to the surface.", "molecules": ["SiH₂Cl₂, dichlorosilane (DCS)", "HCl, hydrogen chloride"], "structure_from": "r²SCAN+rVV10 in our DFT code relaxed it, after a search with a learned potential. In that functional the step's energy is -0.43 eV, where a negative one is downhill. That doesn't show that the step occurs, and the product may have lower forms.", "series": ["Core levels after a step on several surfaces: SiH₂Cl₂ binds at X–H and loses Cl as HCl, changing the surface", "Core levels after a step on Ge(100)-(2×1), with one OH and one H on each dimer, and every OH on the same side of the row: SiH₂L₂ binds at O–H and loses L as HL, changing the ligand L", "Core levels after a step on Ge(100)-(2×1), with one OH and one H on each dimer, and every OH on the same side of the row: a precursor of Si binds at O–H and loses Cl as HCl, changing the rest of the precursor"], "slab": "The slab was cut from the bulk crystal, with 7 atomic layers and an H-capped back. The lowest 2 layers and their H are held. The best arrangements from annealing with the learned potential PET-MAD-S were at most 0.01 eV lower in DFT. Here its cell has 56 Ge, 4 O, 25 H, Si and Cl in all, on 1.28 nm², which makes 0.78 of the added species per nm².", "definition": "A binding energy is the energy that takes one electron out of that atom's core shell, with the other electrons relaxed and the nuclei held, as in the main line of an X-ray photoelectron spectrum (XPS). It counts from the clean face's vacuum level, with the substrate's own lines held where they are on the clean face, as spectra are aligned in practice. A measured spectrum counts from the sample's Fermi level, and so lies several eV lower, so it's the distances between the lines here, the substrate's included, that compare with one. A shift is this line less the other, so that a positive one is a higher binding energy. Its initial-state part is the change in the depth of the shell's Kohn–Sham level without a hole, and its final-state part is the rest, which is negative where the hole is better screened. Satellites, multiplets and vibrations are left out.", "method": "Plane-wave PAW DFT in VASP 6.6.1, in r²SCAN, HSE06 and PBEsol, all on that one structure, with a cutoff of 450 eV, real-space projectors, Gaussian smearing of 0.05 eV, a shifted 2×2 mesh, and the Coulomb kernel cut off across the vacuum. The PAW files are Ge_d, O, H, Si_GW and Cl_GW. Each energy is the difference of two self-consistent total energies, with and without the hole (ΔSCF). The hole is spherical and has no spin, and the rest of the core is frozen. The runs have no spin. The electron leaves the slab. Our own classical correction turns the thin slab, with a hole in every cell, into a thick solid with one hole. It treats the hole as a charge in a layered dielectric (after Komsa and Pasquarello, Phys. Rev. Lett. 110, 095505, 2013), whose permittivity is the slab's own answer to a field in r²SCAN. With a hole the bands' fillings are held, with few or no empty bands, so VASP's warnings of too few bands and of their order are expected. The energy is minimised until a step gains under 3 meV, or for at most 16 steps (twice, if those still gain over 30), in PBEsol from the ground state's orbitals, and then in each other functional from the last one's. That aims at the state which grows out of the ground state, though where the hole pulls an empty level down, electrons can drift into it. Ge's 3d shell is in the valence, so a hole in its 3p shell stands in for one in 3d. HSE06 took one point of that mesh, plus r²SCAN's change from there to the whole mesh. Charges are Bader's, from critic2, and count the hole's own. They're only a rough guide to a shift, since a hole makes its atom's basin swell, and the border between two atoms of one element moves easily. So a species' gain of Bader electrons overstates what the hole draws from the slab, most of all where its atom is bonded to the surface. A bond here is a distance within about 0.4 Å of the sum of two covalent radii. For H that is 0.3 Å, so a line's fragment may be named without an H that bridges to the surface.", "scale": "The calculation gives only differences, so each functional is made to match one measured line of each element, which no shift depends on: Si 2p3/2 at 107.1 eV in SiH4 gas (our estimate from the 107.3 eV that Ozaki et al., 2016 give for Si 2p, which we take for the doublet's centre); Cl 2p3/2 at 207.39 eV in HCl gas (as given by Beach, 1985); O 1s at 539.9 eV in H2O gas (as given by Ozaki et al., 2016); Ge 3d5/2 at 36.85 eV in GeH4 gas (our estimate from the unresolved doublet's 36.9 eV in Perry and Jolly, 1973, on a later calibration).", "known_errors": "Our lab check was on bare and ended faces of Si, Ge, diamond and SiC, small organic molecules on Si and Ge, and bare III–V faces. r²SCAN missed 31 measured shifts between two lines of one element in one sample by 0.12 eV on average, or 25% of their mean size (HSE06 by 0.12 eV and PBEsol by 0.14 eV), and by 0.6 at most, and had the right sign in 24 of the 25 of 0.2 eV or more. It missed 6 distances between lines of unlike elements by 0.17 eV on average, or 0.06% (HSE06 by 0.16 eV and PBEsol by 0.24 eV), and by 0.3 at most. In a change of those from one species or surface to another it missed by 0.23 eV, or 25% of the changes' mean size. That met our own marks. It had no case like this one, with such a species on this sort of substrate, so these values' errors may be larger. On the molecules by which we chose the PAW files, r²SCAN's shifts differed on average from those of all-electron PySCF, whose whole core relaxes, by 0.18 eV for Si (7%; 6 molecules; 0.11 eV in the final-state part alone), 0.09 eV for Cl (3%; 7 molecules; 0.03 eV in the final-state part alone), 0.03 eV for O (2%; 8 molecules; 0.05 eV in the final-state part alone) and 0.04 eV for Ge (1%; 5 molecules; 0.10 eV in the final-state part alone). In tests on a few insulators and semiconductors, a line moved by 0.03 eV on average and 0.16 at most with the holes twice as far apart, at the same coverage (21 holes, in PBEsol); by 0.03 eV on average and 0.10 at most with a thicker slab (9 holes, in PBEsol); by 0.01 eV on average and 0.08 at most with a finer k-mesh (15 holes, in PBEsol); by 0.03 eV on average and 0.13 at most with a cutoff of 600 eV and exact projectors (9 holes, in r²SCAN). No shift of a surface species from a free molecule was checked against measurements, and such a one also has the error of the face's vacuum level. The lines are for this coverage, and include the field of the species in the other cells. In three PBEsol tests outside metals, a quarter of the coverage moved a line by 0.14 to 0.37 eV, or 14 to 27% of the species' change to the vacuum level. A line also depends on its structure: bonds 0.02 Å shorter moved one molecule's Hf 4f by 0.22 eV.", "substrate": {"about": "Its own lines are of a hole on one atom near the clean slab's middle, which is only 6 Å under its outermost atoms, moved by their initial-state shifts to the mean of that element's atoms there.", "binding_energy_eV": {"Ge 3d5/2": {"r²SCAN": 33.84, "HSE06": 33.95, "PBEsol": 33.87}}, "standard_deviation_of_those_atoms'_levels_in_r²SCAN_eV": {"Ge": 0.11}, "electronic_permittivity_in_the_slab's_middle_in_r²SCAN": 13.7, "change_of_the_vacuum_level_from_the_clean_face's_in_r²SCAN_eV": 0.12}, "lines": [{"line": "Si 2p3/2", "atom": "Si1", "which_is": "Si in ClH2Si, bonded to 2 H and Cl, and to O of the surface", "atoms_like_it_with_itself": 1, "bond_lengths_ang": {"H": [1.47, 1.48], "Cl": [2.09], "surface O": [1.61]}, "height_over_the_clean_face's_outermost_heavy_atom_ang": 0.7, "binding_energy_eV": {"r²SCAN": 106.67, "HSE06": 106.72, "PBEsol": 106.51}, "shifts": [{"from": "free SiH2Cl2's Si bonded to 2 H and 2 Cl", "eV": {"r²SCAN": -2.18, "HSE06": -2.16, "PBEsol": -2.23}, "initial-state_part_in_r²SCAN_eV": -0.64, "final-state_part_in_r²SCAN_eV": -1.54}], "in_r²SCAN": {"bader_charge_without_and_with_the_hole_e": [2.85, 2.31], "species'_gain_of_bader_electrons_with_the_hole": 0.32, "correction_for_the_hole's_images_already_included_eV": 2.71}}, {"line": "Cl 2p3/2", "atom": "Cl2", "which_is": "Cl in ClH2Si, bonded to Si", "atoms_like_it_with_itself": 1, "bond_lengths_ang": {"Si": [2.09]}, "hydrogen_bonds": ["accepted from O, 2.44 Å from the H"], "height_over_the_clean_face's_outermost_heavy_atom_ang": 0.5, "binding_energy_eV": {"r²SCAN": 204.59, "HSE06": 204.57, "PBEsol": 204.53}, "shifts": [{"from": "free SiH2Cl2's Cl bonded to Si", "eV": {"r²SCAN": -1.87, "HSE06": -1.86, "PBEsol": -1.92}, "initial-state_part_in_r²SCAN_eV": -0.11, "final-state_part_in_r²SCAN_eV": -1.76}], "in_r²SCAN": {"bader_charge_without_and_with_the_hole_e": [-0.78, -0.01], "species'_gain_of_bader_electrons_with_the_hole": 0.15, "correction_for_the_hole's_images_already_included_eV": 2.66}}, {"line": "O 1s", "atom": "O3", "which_is": "surface O bonded to Ge, and to Si of the species", "atoms_like_it_with_itself": 1, "bond_lengths_ang": {"Ge": [1.81], "species Si": [1.61]}, "height_over_the_clean_face's_outermost_heavy_atom_ang": 0.1, "binding_energy_eV": {"r²SCAN": 535.87, "HSE06": 535.84, "PBEsol": 535.9}, "in_r²SCAN": {"bader_charge_without_and_with_the_hole_e": [-1.45, -0.86], "correction_for_the_hole's_images_already_included_eV": 2.51}}], "agreement_of_the_functionals": {"shifts_whose_sign_they_agree_on": 2, "shifts_whose_sign_they_disagree_on": 0, "their_mean_span": "0.06 eV, or 3% of the shifts' mean size"}, "clean_face's_top_atoms'_binding_energies_in_r²SCAN_eV": ["O bonded to H and Ge, 0.0 Å deep: 536.06"], "structure": {"about": "In Å, with z along the outward normal. The atoms with lines are numbered, and the rest of the species and the slab's nearest atoms follow.", "cell_ang": [[11.313, 0.0, 0.0], [0.0, 11.313, 0.0], [0.0, 0.0, 24.0]], "atoms": ["Si1 0.00 0.00 0.00", "Cl2 0.67 1.97 -0.20", "O3 1.09 -0.98 -0.66", "H -1.30 -0.04 -0.70", "H -0.11 -0.26 1.45", "Ge 1.45 -1.28 -2.41", "H 3.10 2.01 -0.37", "H -2.23 2.37 -0.89", "H 0.72 5.16 -0.90", "O 3.99 2.23 -0.70", "Ge 3.22 -3.04 -2.38", "Ge -2.52 2.70 -2.36", "H 3.55 -3.37 -0.92", "O -1.90 -3.46 -0.74", "Ge -0.49 -2.16 -3.62", "Ge 2.34 0.68 -3.59"]}, "run_times": ["the ground state of a slab in VASP, in PBEsol and then r²SCAN, with its answer to a field (87 atoms): 1,078 s on 16 vCPUs (Intel Xeon).", "the ground state of a slab in VASP, in PBEsol and then r²SCAN and then HSE06 (87 atoms): 2,865 s on 16 vCPUs (AMD EPYC).", "a core hole of a slab in VASP, in PBEsol and then r²SCAN, 3 runs (87 atoms): 398 to 812 s each on 16 vCPUs (AMD EPYC, Intel Xeon).", "a core hole of a slab in VASP, in PBEsol and then r²SCAN and then HSE06, 3 runs (87 atoms): 1,374 to 1,649 s each on 16 vCPUs (Intel Xeon)."]}